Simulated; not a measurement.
{"formula": "ZnC4N2S4O8F12", "space_group": "P2_1/c", "property": "relaxed structure and formation energy", "method": {"name": "r²SCAN+rVV10", "program": "dft", "known_error": "On crystals of molecules or chains in our tests, it missed measured formation enthalpies by 0.07 eV per atom and volumes by 3% on average; but in 131 F-rich crystals, r²SCAN+rVV10, mostly without a U, made every volume smaller than the measured one, by 6% on average. Its competing phases and elements may have used any of our builds. Put on one zero, their energies agreed within 0.13 meV per atom in nine of ten, but about one magnetic run in fifty ended in another state."}, "notes": ["The hull is built from a list of measured and predicted phases of these elements, in the same method. Most of those were relaxed by a learned potential and then loosely by DFT, which in a few left the potential's cell as it was.", "A label such as C1 counts that element's sites, in the structure's order.", "Our list of phases has no other structure of this formula, so none was compared.", "The gap in r²SCAN+rVV10 is typically 20 to 30% too narrow, by our tests."], "caution": "Some of these results are doubtful; see the notes after them.", "structure": {"cell": {"a": 11.306, "b": 5.009, "c": 15.969, "beta": 122.28}, "sites": [["Zn", "2a", 0, 0, 0], ["C", "4e", 0.1792, 0.0479, 0.7772], ["C", "4e", 0.3976, 0.0951, 0.5561], ["N", "4e", 0.2795, 0.0868, 0.6619], ["S", "4e", 0.14, 0.4973, 0.1494], ["S", "4e", 0.3096, 0.1989, 0.1033], ["O", "4e", 0.0182, 0.1706, 0.5862], ["O", "4e", 0.1128, 0.7176, 0.6326], ["O", "4e", 0.1817, 0.11, 0.0121], ["O", "4e", 0.4078, 0.0014, 0.1656], ["F", "4e", 0.0693, -0.0273, 0.7805], ["F", "4e", 0.2065, 0.1966, 0.3017], ["F", "4e", 0.2888, 0.6, 0.3386], ["F", "4e", 0.312, 0.595, 0.9967], ["F", "4e", 0.4306, 0.2438, 0.005], ["F", "4e", 0.5126, 0.511, 0.1306]], "relaxed_in": "r²SCAN+rVV10", "before_relaxation": {"source": "a measured one from the Crystallography Open Database", "space_group": "P2_1/c", "cell": {"a": 11.556, "b": 5.16, "c": 16.543, "beta": 122.58}, "sites": [["Zn", "2a", 0, 0, 0], ["C", "4e", 0.1815, 0.055, 0.7653], ["C", "4e", 0.379, 0.109, 0.5453], ["N", "4e", 0.2622, 0.0387, 0.6407], ["S", "4e", 0.1312, 0.5008, 0.141], ["S", "4e", 0.3071, 0.221, 0.106], ["O", "4e", 0.0196, 0.1838, 0.5843], ["O", "4e", 0.0897, 0.7309, 0.6252], ["O", "4e", 0.1896, 0.0818, 0.0271], ["O", "4e", 0.415, 0.0717, 0.181], ["F", "4e", 0.0755, 0.0184, 0.7735], ["F", "4e", 0.2238, 0.2025, 0.2881], ["F", "4e", 0.2807, 0.6052, 0.3232], ["F", "4e", 0.2859, 0.5392, 0.9762], ["F", "4e", 0.4215, 0.2139, 0.009], ["F", "4e", 0.4847, 0.5313, 0.1076]]}}, "values": {"formation_energy_eV_per_atom": -1.335, "energy_above_hull_meV_per_atom": 233, "cohesive_energy_eV_per_atom": 4.17, "band_gap_eV": 6.4, "gap_is_direct": false, "least_direct_gap_eV": 6.43, "density_g_per_cm3": 2.72, "volume_Å3_per_atom": 12.33, "magnetic_order": "none", "dimensions_of_bonding": 1, "is_polar": false, "nearest_neighbours_Å": {"C–F": 1.32, "S–O": 1.42, "N–S": 1.54, "Zn–O": 2.03}, "neighbours": {"Zn": "6 O (2 at 2.03, 2 at 2.09 and 2 at 2.10 Å) [ZnO₆ octahedron]", "C1 and C2": "3 F at 1.32 to 1.33 Å and 1 S at 1.85 to 1.86 Å", "N": "2 S at 1.54 and 1.58 Å (130° apart)", "S1 and S2": "2 O at 1.42 to 1.47 Å, 1 N at 1.54 to 1.58 Å and 1 C at 1.85 to 1.86 Å", "O1, O2 and O3": "1 S at 1.46 to 1.47 Å and 1 Zn at 2.03 to 2.10 Å (S–O–Zn 126 to 131°)", "O4": "1 S at 1.42 Å", "F1, F2, F3, F4, F5 and F6": "1 C at 1.32 to 1.33 Å"}, "lowest_mixture_of_other_formulas": [{"formula": "SOF2", "space_group": "P2_1/c", "share_of_atoms": 0.323, "formation_energy_eV_per_atom": -1.651, "structure_is_from": "the Materials Project"}, {"formula": "CO2", "space_group": "Pa-3", "share_of_atoms": 0.266, "formation_energy_eV_per_atom": -1.384, "structure_is_from": "the Materials Project"}, {"formula": "CF4", "space_group": "C2/c", "share_of_atoms": 0.202, "formation_energy_eV_per_atom": -2.036, "structure_is_from": "the Materials Project"}, {"formula": "ZnF2", "space_group": "P4_2/mnm", "share_of_atoms": 0.097, "formation_energy_eV_per_atom": -2.619, "structure_is_from": "the Materials Project"}, {"formula": "N2", "space_group": "P4_2/mnm", "share_of_atoms": 0.065, "formation_energy_eV_per_atom": -0.047, "structure_is_from": "the Materials Project"}, {"formula": "S", "share_of_atoms": 0.048}], "energy_above_that_mixture_meV_per_atom": 233}, "measured": ["Measured at 153 K: a = 11.556 Å, b = 5.160 Å, c = 16.543 Å and β = 122.58° (Earle et al., Chemical Communications, 2004; COD 7102696). The relaxed volume is 8.0% smaller. In the measured cell, the relaxed fractional coordinates put the farthest atom 0.42 Å from its measured place.", "Measured: volume 13.41 Å³/atom (153 K, diffraction)."], "notes_on_the_results": {"notes": ["DFT reaches this structure both by itself and after a learned potential has taken the relaxation's first steps. No distortion of lower symmetry was looked for, except any that an order of spins or orbitals brings, so the crystal may be unstable against one.", "The crystal's relaxation moved far from the starting structure.", "Its volume ends 8% smaller than in the measured structure from which it began. The calculation leaves out thermal and zero-point expansion.", "Through its 6 O, Zn shares corners with 6 S. Through its 3 F, each C shares no corner. Through its 1 N and 2 O, S1 shares corners with 2 Zn and 1 S (S–N–S 130°). Through its 1 N and 2 O, S2 shares corners with 1 Zn and 1 S (S–N–S 130°).", "The strongest bonds, judged by their lengths, form chains, and the shortest contact between those is F–F at 2.79 Å.", "The formation energy is relative to hcp Zn, graphite, N₂ molecules, orthorhombic S₈, O₂ molecules and F₂ molecules.", "The relaxed crystal is itself among the listed phases, and the Materials Project or the COD lists a sample in its space group.", "No moments survive from a start with parallel spins.", "The band gap is indirect, from the zone-boundary point k = (0.5, 0, 0) to Γ. The least direct gap lies at the zone-boundary point k = (0.5, 0, 0). Here k is in the reciprocal axes of the conventional cell."]}, "run_times": {"relaxation_and_ground_state": ["The learned potential PET-MAD, first guess at the structure, which DFT may not use (62 atoms): 31 s on 4 vCPUs (AMD EPYC).", "r²SCAN+rVV10 single point (62 atoms, 12 k-points, spin-polarised): 17 s on 16 vCPUs (AMD EPYC).", "r²SCAN+rVV10 single point (62 atoms, 12 k-points, spin-polarised): 4 s on one H100 GPU.", "r²SCAN+rVV10 relaxation, 2 runs (62 atoms): 25 s (60 k-points, 2 steps) and 73 s (12 k-points, 12 steps) on 16 vCPUs.", "r²SCAN+rVV10 relaxation (62 atoms, 8 k-points, 9 steps): 2.4 min on 4 vCPUs (AMD EPYC 7R43).", "r²SCAN+rVV10 relaxation (62 atoms, 12 k-points, 3 steps): 4 s on one H100 GPU.", "r²SCAN+rVV10 single point with band energies (62 atoms, 16 k-points, bands at 44 k-points): 23 s on 16 vCPUs (AMD EPYC).", "r²SCAN+rVV10 single point with band energies (62 atoms, 16 k-points, bands at 18 k-points): 59 s on 4 vCPUs (Intel Xeon Platinum 8375C).", "Together these used 52 vCPU-minutes and 8 s of an H100."]}}